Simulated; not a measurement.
{"formula": "SrYCr2O8", "space_group": "F222", "property": "magnetic ordering temperature, exchange couplings and magnons", "method": {"name": "r²SCAN+U (U = 1 eV on Cr) fit to collinear orders' energies, with a classical Monte Carlo", "program": "The DFT code and UppASD 6.0.2", "known_error": "On oxides and fluorides with a U it was mostly too low, and came within a quarter of the measured ordering temperature for 7 of 9 in our first test but only 1 of 11 in a second, where it gave 0.1 to 2 times the measured one, and it was far too high for a ferromagnetic iodide."}, "notes": ["These values belong to the calculated collinear order, which may well not be the real one, and another order would have others.", "The couplings are from the energies of collinear orders, with the relaxed crystal held. 8 runs were made, in cells of up to 24 atoms. The k-meshes have 54 to 75 points.", "They are fitted to E = −Σ J e·e over pairs of unit vectors, so a positive J favours parallel spins. There are 4 couplings, out to 7.3 Å, which take in those of longer bonds. They have as many terms as there are energies, so nothing tests the fit.", "The model leaves out anisotropy, which can hold a collinear order against a small gain.", "The Curie–Weiss temperature is much rougher than an ordering temperature, and can have the wrong sign where couplings compete.", "A coupling's neighbours are the number of such pairs that an atom of its first site has, on average.", "With the same couplings, quantum spins S would have mean-field and Curie–Weiss temperatures (S + 1)/S times as large as these classical ones.", "With a U the couplings and magnons may still be too strong. Classical spins order too low, which can hide that in the temperature.", "An element's sites are numbered as they come in the structure.", "The remaining notes are on the crystal's structure and ground state.", "r²SCAN+U can choose the wrong magnetic order, or give one to a crystal that really has none.", "With a U, an order of the d orbitals can distort a crystal far more than it really does."], "caution": "The crystal's structure or ground state is in some doubt; see the notes after the results.", "values": {"curie_temperature_K": null, "mean_field_temperature_K": null, "curie_weiss_temperature_K": 14, "model_keeps_the_order": false, "magnon_bandwidth_meV": null, "mean_spins_with_what_they_induce_μB": {"Cr1": 1.0}, "chief_couplings": [{"pair": "Cr1–Cr1", "distance_Å": 6.02, "neighbours": 4, "J_meV": 0.63}, {"pair": "Cr1–Cr1", "distance_Å": 6.07, "neighbours": 4, "J_meV": 0.17}, {"pair": "Cr1–Cr1", "distance_Å": 6.35, "neighbours": 2, "J_meV": -0.67}, {"pair": "Cr1–Cr1", "distance_Å": 7.28, "neighbours": 4, "J_meV": 0.42}]}, "structure": {"cell": {"a": 6.352, "b": 10.223, "c": 10.354}, "sites": [["Sr", "4a", 0, 0, 0], ["Y", "4c", 0.25, 0.25, 0.25], ["Cr", "4b", 0, 0, 0.5], ["Cr", "4d", 0.25, 0.25, 0.75], ["O", "16k", 0.0855, 0.1632, 0.8364], ["O", "16k", 0.158, 0.0928, 0.404]], "relaxed_in": "r²SCAN+U (U = 1 eV on Cr)", "starting_structure": "a calculated one from the Alexandria database"}, "ground_state": {"method": "r²SCAN+U", "program": "dft", "energy_above_hull_meV_per_atom": 54, "magnetic_order": "ferromagnetic", "kind_of_order_is_decided_in_this_method": false}, "notes_on_the_results": {"notes": ["All of one atom's couplings add up to: Cr1 +3.54 meV.", "Cooled in UppASD, the model ends in a spiral with a period of about 22 Å, 0.22 meV per spin below this order. That gain is 11.0% of the cooled state's energy. In that state the Cr1–Cr1 pairs at 6.02 Å that are parallel in this order have a mean cosine of +0.62, and the Cr1–Cr1 pairs at 6.35 Å that are parallel in this order have a mean cosine of −0.22.", "In a classical Monte Carlo (UppASD) the cooled state orders at 10 K, against 15 K in mean field. Since that state isn't the collinear order that was calculated, neither of its temperatures is given as a value.", "The remaining notes are on the crystal's structure and ground state.", "The crystal's structure is within 0.1 Å of space group I-4m2.", "The crystal's relaxation began in space group I-4m2 with 12 atoms in the primitive cell, and didn't keep that symmetry.", "The magnetic order is undecided, since the lowest states are too close to rank with confidence.", "In our tests on oxides of tetravalent or pentavalent Cr, so narrow a gap in r²SCAN with a U was typically a quarter of HSE06's. So it may be several times too narrow, though the only one that we could set against measurement was too wide."]}, "run_times": {"this_property": ["r²SCAN+U single point, 8 runs (24 atoms, spin-polarised): from 16 s (54 k-points) to 34 s (60 k-points) on 16 vCPUs (AMD EPYC), summing to 3.0 min.", "UppASD, classical Heisenberg Monte Carlo temperature scan with the model's ground state (1 spin and 7 couplings per cell, supercells of some thousands of spins): 16 s on 16 vCPUs (AMD EPYC).", "Together these used 53 vCPU-minutes."]}}